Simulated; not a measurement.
{"formula": "RbCoUN3", "space_group": "P2_1/m", "property": "relaxed structure and formation energy", "method": {"name": "r²SCAN", "program": "dft", "known_error": "On compounds of Pa to Cm in our tests, with or without rVV10, it missed over 50 measured formation enthalpies by 0.07 to 0.08 eV per atom and 147 volumes by 2.2% on average. Its competing phases and elements may have used any of our builds. Put on one zero, their energies agreed within 0.13 meV per atom in nine of ten, but about one magnetic run in fifty ended in another state."}, "notes": ["A learned potential took the relaxation's first steps, and DFT finished it. No distortion of lower symmetry was looked for, except any that an order of spins or orbitals brings, so the crystal may be unstable against one.", "The values with spin–orbit coupling rest on a further run, with no atom moved and the spins started along c. All the others leave it out. With Pa to Cm we haven't tested the coupling's effect on the formation energy against measurement, and it can differ much between functionals and between programs.", "The hull is built from a list of measured and predicted phases of these elements, in the same method. Most of those were relaxed by a learned potential and then loosely by DFT, which in a few left the potential's cell as it was.", "In our tests the cohesive energies of 22 transition metals missed by 0.4 eV per atom on average, and a compound carries its elements' errors in proportion.", "In our tests the cohesive energies of Th to Cm missed by up to 1 eV per atom.", "A label such as N1 counts that element's sites, in the structure's order.", "Our list of phases has no other structure of this formula, so none was compared.", "In our tests against measurement, r²SCAN bound U₂N₃ too strongly, by 0.12 to 0.15 eV per atom, though it had UN's formation energy right.", "Uranium has no stable isotope, so this crystal is radioactive.", "Its gap is called direct or indirect in the zone of the magnetic cell, which is twice as large as the crystal's primitive cell and folds its bands.", "r²SCAN can choose the wrong magnetic order, or give one to a crystal that really has none.", "r²SCAN puts the magnetic metals Cr, Fe and Co too low in energy beside many of their compounds, so this crystal's energy above the hull may be too high."], "caution": "Some of these results are doubtful; see the notes after them.", "values": {"formation_energy_eV_per_atom": -0.772, "energy_above_hull_meV_per_atom": 55, "cohesive_energy_eV_per_atom": 4.99, "band_gap_eV": 0.37, "gap_is_direct": false, "least_direct_gap_eV": 0.4, "density_g_per_cm3": 6.6, "volume_Å3_per_atom": 17.79, "magnetic_order": "antiferromagnetic", "kind_of_order_is_decided_in_this_method": true, "net_moment_μB_per_formula_unit": 0.0, "formation_energy_with_spin_orbit_eV_per_atom": -0.803, "band_gap_with_spin_orbit_eV": 0.31, "dimensions_of_bonding": 3, "is_polar": false, "nearest_neighbours_Å": {"Co–N": 1.89, "U–N": 2.16, "Rb–N": 3.07}, "neighbours": {"Rb": "7 N at 3.07 to 3.32 Å [1 more N at 3.71 Å]", "Co": "4 N (1 at 1.89, 2 at 1.92 and 1 at 1.97 Å), 2 Co at 2.42 Å and 2 U at 2.93 Å", "U": "6 N (2 at 2.16, 3 at 2.24 and 1 at 2.27 Å), 2 Co at 2.93 Å and 4 U (2 at 3.50 and 2 at 3.51 Å) [UN₆ octahedron, angles 75 to 108°]", "N1": "1 Co at 1.97 Å, 2 U at 2.16 Å and 3 Rb (1 at 3.07 and 2 at 3.32 Å)", "N2": "3 U at 2.24 Å and 2 Rb at 3.17 Å", "N3": "3 Co (1 at 1.89 and 2 at 1.92 Å), 1 U at 2.27 Å and 2 Rb at 3.31 Å"}, "shortest_distances_of_other_pairs_Å": {"Rb–Co": 3.4, "Rb–Rb": 3.5, "Rb–U": 3.95}, "lowest_mixture_of_other_formulas": [{"formula": "UN2", "space_group": "Fm-3m", "share_of_atoms": 0.5, "formation_energy_eV_per_atom": -1.558, "structure_is_from": "the Materials Project"}, {"formula": "RbN2", "space_group": "Cmcm", "share_of_atoms": 0.25, "formation_energy_eV_per_atom": -0.19, "structure_is_from": "Alexandria"}, {"formula": "Co", "share_of_atoms": 0.167}, {"formula": "Rb", "share_of_atoms": 0.083}], "energy_above_that_mixture_meV_per_atom": 55}, "structure": {"cell": {"a": 7.886, "b": 3.495, "c": 8.179, "beta": 108.72}, "sites": [["Rb", "2e", 0.2095, 0.25, 0.2413], ["Co", "2e", 0.0729, 0.25, 0.6008], ["U", "2e", 0.6728, 0.25, 0.1518], ["N", "2e", 0.1678, 0.25, 0.8551], ["N", "2e", 0.5112, 0.25, 0.8704], ["N", "2e", 0.8431, 0.25, 0.4341]], "relaxed_in": "r²SCAN", "before_relaxation": {"source": "a calculated one from the Alexandria database", "space_group": "P2_1/m", "cell": {"a": 7.999, "b": 3.516, "c": 8.179, "beta": 108.98}, "sites": [["Rb", "2e", 0.2078, 0.25, 0.2388], ["Co", "2e", 0.0658, 0.25, 0.602], ["U", "2e", 0.6707, 0.25, 0.1532], ["N", "2e", 0.1686, 0.25, 0.85], ["N", "2e", 0.5133, 0.25, 0.8714], ["N", "2e", 0.8499, 0.25, 0.4267]]}}, "notes_on_the_results": {"notes": ["Through its 4 N, Co shares edges with 2 Co and 2 U, and corners with 2 Co (Co–N–Co 131°) and 1 U. Through its 6 N, U shares edges with 2 Co and 4 U, and a corner with 1 Co. That count leaves out Rb.", "The formation energy is relative to bcc Rb, ferromagnetic fcc Co (lower in r²SCAN than its usual form), α-U and N₂ molecules.", "Spin–orbit coupling changes the gap by at most a third, and on average narrows the direct gaps by under a third of the least one, so the bands are taken not to be inverted by it.", "Without a U, the gap in r²SCAN of a compound with moments on an open d shell can be several times too narrow."]}, "run_times": {"relaxation_and_ground_state": ["The learned potential PET-OMat, first guess at the structure, which DFT may not use (12 atoms): 9 s on 4 vCPUs (Intel Xeon).", "r²SCAN single point, 8 runs (12 atoms): from 16 s (80 k-points, light settings) to 41 s (80 k-points, spin-polarised, light settings) on 4 vCPUs (Intel Xeon), summing to 4.1 min.", "r²SCAN single point, 32 runs (spin-polarised): from 12 s (12 atoms, 240 k-points, light settings) to 2.0 min (48 atoms, 32 k-points, light settings) on 16 vCPUs, summing to 17 min.", "r²SCAN relaxation, 9 runs (spin-polarised): from 2.2 min (12 atoms, 100 k-points, 10 steps) to 28 min (24 atoms, 240 k-points, 8 steps) on 16 vCPUs, summing to 88 min.", "r²SCAN single point with band energies, 4 runs (24 atoms, spin-polarised): from 41 s (36 k-points, bands at 16 k-points) to 83 s (96 k-points, bands at 191 k-points) on 16 vCPUs (Intel Xeon), summing to 3.8 min.", "r²SCAN+SOC single point with band energies, 2 runs (24 atoms, 36 k-points): 43 s (with a search for the band edges over many further k-points) and 2.1 min (bands at 16 k-points) on 16 vCPUs.", "Together these used 30 vCPU-hours."]}}